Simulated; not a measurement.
{"formula": "KLuW2O8", "space_group": "C2/c", "property": "effective masses", "method": {"name": "r²SCAN without spin–orbit coupling or phonons, as the bare bands' conductivity masses, averaged over each edge's carriers at 300 K", "program": "The DFT code and BoltzTraP2 26.3.1"}, "notes": ["A carrier's mass is the harmonic mean over directions.", "The distance to the next band is the least at one k-point, among the states within 0.1 eV of the edge.", "Spin–orbit coupling on its heavy atoms can change the masses markedly.", "r²SCAN puts lutetium's filled 4f level too high, so it may form the valence top here or mix into it, where a real crystal's doesn't.", "Coordinates of k are in the reciprocal axes of the conventional cell.", "The remaining notes are on the crystal's structure and ground state.", "In a wide-gap oxide of Ti, V, Nb, Ta, Mo or W, the gap in r²SCAN is typically 0 to 15% below the measured edge of absorption, by our tests."], "caution": "Some of these results are doubtful; see the notes after them.", "values": {"electron_mass_mₑ": 3.6, "electron_masses_by_direction_mₑ": {"at 20° from c": 1.9, "at 20° from the normal to the bc plane": 3.5, "along b": 44}, "electron_density_of_states_mass_mₑ": 6.2, "effective_density_of_conduction_states_at_300_K_per_cm3": 3.8e+20, "conduction_bottom_at": "near k = (0, 0.39, 0)", "distance_to_the_next_conduction_band_eV": 0.14, "hole_mass_mₑ": 6.3, "hole_masses_by_direction_mₑ": {"at 7° from c": 3.7, "at 7° from the normal to the bc plane": 6.2, "along b": 23}, "hole_density_of_states_mass_mₑ": 12, "effective_density_of_valence_states_at_300_K_per_cm3": 1.1e+21, "valence_top_at": "near k = (0.23, 0.41, −0.17)", "distance_to_the_next_valence_band_eV": 0.01}, "structure": {"cell": {"a": 10.631, "b": 10.242, "c": 7.49, "beta": 130.85}, "sites": [["K", "4e", 0, 0.201, 0.25], ["Lu", "4e", 0, 0.773, 0.25], ["W", "8f", 0.1978, 0.4994, 0.2353], ["O", "8f", 0.0219, 0.3903, 0.967], ["O", "8f", 0.1258, 0.0849, 0.6893], ["O", "8f", 0.1919, 0.4238, 0.4447], ["O", "8f", 0.2202, 0.1573, 0.1209]], "relaxed_in": "r²SCAN", "starting_structure": "a measured one from the Crystallography Open Database"}, "ground_state": {"method": "r²SCAN", "program": "dft", "energy_above_hull_meV_per_atom": 0, "magnetic_order": "none"}, "notes_on_the_results": {"notes": ["HSE06 puts the valence top at zone-boundary point k = (0, 1, 0), so the holes' masses may differ from these.", "The remaining notes are on the crystal's structure and ground state.", "Learned potentials relaxed some other structures of this formula and put them higher, and DFT didn't calculate them, so one may still be lower."], "on_the_method": {"known_error": "We have no test on bands as narrow as its electrons' and holes', whose masses depend strongly on the functional, and whose real carriers often hop as small polarons."}}, "run_times": {"this_property": ["r²SCAN single point with band energies, 5 runs (24 atoms, 3×3×3 k-mesh): from 12 s (bands at 55 k-points) to 33 s (bands at 320 k-points) on 16 vCPUs (AMD EPYC), summing to 2.0 min.", "r²SCAN single point with band energies (24 atoms, 3×3×3 k-mesh, bands at 1 k-point): 10 s on 4 vCPUs (AMD EPYC).", "BoltzTraP2, band interpolation and Boltzmann transport (24 atoms, 11 bands, 507 irreducible k-points): 14 s on 4 vCPUs (AMD EPYC).", "Together these used 34 vCPU-minutes."]}}